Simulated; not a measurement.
{"conductor": "TaC (rock salt)", "boundary": "Σ3 (112)[1-10] symmetric tilt boundary", "disorientation_deg": 60.0, "series": ["The resistance of grain boundaries in TaC (rock salt): symmetric tilt about [1-10]", "The resistance of grain boundaries in TaC (rock salt): symmetric tilt about [-111]", "The resistance of grain boundaries in TaC (rock salt): the misorientation of the (111) twin, on other planes through [1-10]", "The resistance of the Σ3 (112)[1-10] symmetric tilt boundary in cubic conductors"], "method": "Landauer transmission at zero bias between two semi-infinite perfect crystals, from plane-wave PAW DFT in our DFT code, in r²SCAN, PBEsol, LAK (the meta-GGA of Lebeda, Aschebrock and Kümmel) and PBEsol+SOC (with spin–orbit coupling), all on one structure. The junction's potential comes from a slab of 102 atoms, with about 15 Å or more of each crystal, k-points that span 57 Å or more, Fermi–Dirac occupations at 300 K and no search for lower electronic states. Each crystal's potential comes from a bulk run of its own. The plane waves fade out smoothly around 390 eV in r²SCAN, 390 eV in PBEsol, 570 eV in LAK and 390 eV in PBEsol+SOC. The conductance per area, G, is averaged over the electrons' energies at 300 K, with the atoms at rest, and is summed over 482 inequivalent k-points in r²SCAN, which the program refined. With G₁ and G₂ the perfect crystals' ballistic conductances, the specific resistance is 1/G − (1/G₁ + 1/G₂)/2, a formula that takes the arriving electrons' directions to be randomised. 1 fΩ m² is 10⁻¹⁵ Ω m². In r²SCAN, PBEsol, LAK and PBEsol+SOC we left out the program's second self-consistent run, at 300 K and on refined k-points.", "structure_found_by": "The clean boundary is flat, ordered and at 0 K. 526 trials on interatomic potentials, ranked by the learned potential PET-MAD, proposed its forms, at the crystal's own composition. r²SCAN relaxed the best in a periodic bicrystal, whose boundaries are about 12 Å apart, and this is the lowest that ended soundly, or the simplest that ties with it. It was then set between two perfect crystals at r²SCAN's lattice, which were held at the offset of that bicrystal's grains, and r²SCAN relaxed the 18 Å between them again, in a slab with about 7 Å or more of each.", "tests": "On 15 ordered grain boundaries in 11 conductors, 25 Å of each crystal in the slab changed the resistance by at most 0.5%. Relaxing a region about 10 Å thicker around each of those boundaries changed its resistance by at most 2%. As a second code, SIESTA with TBtrans repeated 200 of our smaller ordered boundaries in PBEsol, on the same structures and by the same formula. Of those, 95 had a guest, and 183 were drawn at random. It gave no result on 2 more. Our DFT code's whole resistance differed from SIESTA's by a median 1.3%, and by at most 20%.", "lab_check": "We found no usable measurement of the resistance of a boundary or fault in such a compound. On elemental metals' clean boundaries this method missed its lab check, as in earlier studies, since real polycrystals resisted up to several times as much.", "doubts": ["Some of these results are doubtful; see the notes after them."], "results": {"r²SCAN": {"specific_resistance_fOhm_m2": 1.57, "conductance_per_fOhm_m2": 0.4051, "perfect_crystal's_ballistic_conductance_per_fOhm_m2": 1.11, "percent_of_channels_reflected": 63.5, "program's_estimate_of_the_k_sum's_error_in_the_conductance_percent": 0.5}, "PBEsol": {"specific_resistance_fOhm_m2": 1.56, "conductance_per_fOhm_m2": 0.4062, "perfect_crystal's_ballistic_conductance_per_fOhm_m2": 1.11, "percent_of_channels_reflected": 63.3, "program's_estimate_of_the_k_sum's_error_in_the_conductance_percent": 0.6}, "LAK": {"specific_resistance_fOhm_m2": 1.53, "conductance_per_fOhm_m2": 0.4114, "perfect_crystal's_ballistic_conductance_per_fOhm_m2": 1.12, "percent_of_channels_reflected": 63.1, "program's_estimate_of_the_k_sum's_error_in_the_conductance_percent": 0.6}, "PBEsol+SOC": {"specific_resistance_fOhm_m2": 1.55, "conductance_per_fOhm_m2": 0.4074, "perfect_crystal's_ballistic_conductance_per_fOhm_m2": 1.1, "percent_of_channels_reflected": 63.1, "program's_estimate_of_the_k_sum's_error_in_the_conductance_percent": 0.6}}, "range_across_methods_as_percent_of_their_mean": 2.2, "resistivity_that_one_such_boundary_across_a_line_every_10_nm_would_add_uOhm_cm": {"r²SCAN": 15.7, "PBEsol": 15.6, "LAK": 15.3, "PBEsol+SOC": 15.5}, "copper_calculated_likewise": {"boundary": "Σ5 (210)[001] symmetric tilt boundary", "specific_resistance_fOhm_m2": {"r²SCAN": 0.142, "PBEsol": 0.14, "LAK": 0.146}, "this_boundary's_over_that": {"r²SCAN": 11, "PBEsol": 11, "LAK": 10}}, "the_boundary": {"about": "In r²SCAN, for the clean boundary in the periodic bicrystal. A bond joins unlike atoms within 2.79 Å. An atom is disturbed if its neighbours lie, as a root mean square, over a tenth of the shortest bond from their places in either grain.", "lattice_constants_A": [4.462, 4.462, 4.462], "energy_J_m2": 2.143, "excess_volume_A3_per_A2": 0.4, "repeat's_area_A2": 24.4, "the_boundary's_plane_is": "a mirror", "disturbed_atoms_per_nm2": 41.0, "net_bonds_missing_per_nm2": 8.2, "shortest_distances_A": {"bicrystal": {"C–C": 2.33, "C–Ta": 2.08, "Ta–Ta": 2.68}, "bulk": {"C–C": 3.16, "C–Ta": 2.23, "Ta–Ta": 3.16}}}, "its_electrons": {"method": "r²SCAN", "percent_reflected_at_0.15_eV_below_the_Fermi_level_at_it_and_0.15_eV_above": [65, 64, 62], "least_and_most_Bader_charge_e": {"between_the_crystals": {"C": [-2.01, -1.71], "Ta": [1.66, 2.04]}, "in_the_lower_crystal": {"C": -2.01, "Ta": 2.01}}}, "structure": {"repeat_in_the_plane_A": [[3.155, 0.0, 0.0], [0.0, 7.7282, 0.0]], "lower_crystal": {"fills_the_heights_below_A": 3.387, "vectors_A": [[-3.155, 0.0, 0.0], [0.0, -7.7282, 0.0], [1.5775, -2.5761, 0.9108]], "atoms_A": [["Ta", 0.789, 3.864, 2.021], ["C", 0.789, 5.152, 5.664]]}, "atoms_between_A": [["C", 0.789, 2.582, 3.846], ["Ta", 0.789, 6.445, 3.846], ["C", 2.366, 0.006, 4.749], ["Ta", 2.366, 3.893, 4.751], ["C", 0.789, 5.144, 5.685], ["Ta", 0.789, 1.286, 5.656], ["C", 2.366, 2.587, 6.562], ["Ta", 2.366, 6.445, 6.554], ["C", 0.789, 7.713, 7.476], ["Ta", 0.789, 3.834, 7.537], ["Ta", 2.366, 1.282, 8.353], ["C", 2.366, 5.139, 8.421], ["C", 0.789, 2.609, 9.291], ["Ta", 0.789, 6.455, 9.336], ["C", 2.366, 7.664, 10.279], ["Ta", 2.366, 3.875, 10.324], ["Ta", 0.789, 1.283, 10.902], ["C", 0.789, 5.149, 11.074], ["C", 2.366, 2.342, 12.239], ["Ta", 2.366, 6.28, 12.239], ["C", 0.789, 5.149, 13.404], ["Ta", 0.789, 1.283, 13.577], ["Ta", 2.366, 3.875, 14.155], ["C", 2.366, 7.664, 14.199], ["Ta", 0.789, 6.455, 15.142], ["C", 0.789, 2.609, 15.187], ["C", 2.366, 5.139, 16.057], ["Ta", 2.366, 1.282, 16.126], ["Ta", 0.789, 3.834, 16.941], ["C", 0.789, 7.713, 17.002], ["Ta", 2.366, 6.445, 17.924], ["C", 2.366, 2.587, 17.916], ["C", 0.789, 5.144, 18.793], ["Ta", 0.789, 1.286, 18.822], ["C", 2.366, 0.006, 19.729], ["Ta", 2.366, 3.893, 19.727], ["C", 0.789, 2.582, 20.632], ["Ta", 0.789, 6.445, 20.632]], "upper_crystal": {"fills_the_heights_above_A": 21.091, "vectors_A": [[3.155, 0.0, 0.0], [0.0, 7.7282, 0.0], [-1.5775, 2.5761, 0.9108]], "atoms_A": [["Ta", 2.366, 3.864, 14.26], ["C", 2.366, 2.576, 17.903]]}}, "notes_on_the_results": {"doubts": ["In the transmission's longer slab r²SCAN leaves a force of 0.27 eV/Å on a relaxed atom."]}, "run_times": ["r²SCAN relaxation between two leads, in our DFT code (70 atoms): 121 s on 32 vCPUs (AMD EPYC).", "r²SCAN transmission in our DFT code (102 atoms): 1,150 s on 32 vCPUs (Intel Xeon).", "PBEsol transmission in our DFT code (102 atoms): 755 s on 32 vCPUs (Intel Xeon).", "LAK transmission in our DFT code (102 atoms): 1,108 s on 32 vCPUs (Intel Xeon).", "PBEsol+SOC transmission in our DFT code (102 atoms): 185 s on one H100."]}